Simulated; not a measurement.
{"material": "amorphous Ge₄₁As₂₀Sb₈Te₃₁", "nominal_atomic_percent": {"As": 20.0, "Ge": 41.0, "Sb": 8.0, "Te": 31.0}, "how_its_cells_were_made": "A learned potential (a NEP) cooled 6 melts of about 100 atoms (starting temperature 1200 K) at 0.7 K/ps, under 0.3 GPa, and another, PET-MAD, annealed them. VASP, in r²SCAN+rVV10 without spin, then relaxed each glass's atoms and volume at 0 K. The melts were cooled under a load, which was chosen to bring six trial glasses near their measured densities. So fast a quench leaves more disorder than a real glass has, and the composition may really crystallise or unmix.", "cell": "Number 3 of 6. One cell's values scatter about the glass's.", "atoms_in_the_cell": {"As": 20, "Ge": 41, "Sb": 8, "Te": 31}, "structure": {"method": "A learned potential's quench, last relaxed in r²SCAN+rVV10 by our DFT code.", "cubic_cell_side_angstrom": 14.253, "positions_angstrom": {"As": [[9.53, 13.44, 8.95], [9.83, 5.22, 6.28], [2.07, 5.96, 0.14], [9.52, 12.55, 13.69], [13.55, 8.33, 2.22], [13.16, 11.1, 13.66], [5.1, 3.6, 7.16], [0.84, 13.36, 8.04], [7.7, 13.28, 10.66], [13.64, 5.01, 6.22], [2.39, 3.18, 4.85], [11.67, 5.05, 3.61], [8.01, 1.47, 5.66], [7.69, 11.04, 0.32], [11.84, 6.34, 7.35], [12.59, 11.79, 4.89], [12.76, 3.86, 0.03], [12.26, 8.04, 5.57], [11.42, 7.07, 2.18], [6.27, 12.96, 1.2]], "Ge": [[13.12, 2.97, 7.5], [0.3, 1.15, 13.43], [13.17, 10.11, 6.57], [14.17, 13.45, 5.77], [11.11, 11.36, 12.23], [7.19, 2.43, 7.73], [7.52, 5.75, 9.55], [8.25, 7.89, 8.74], [11.31, 5.87, 0.05], [3.51, 1.05, 5.37], [6.95, 12.82, 3.5], [2.75, 11.82, 7.3], [2.51, 0.92, 7.74], [6.6, 6.08, 11.82], [7.31, 10.47, 4.17], [0.74, 6.32, 2.16], [5.21, 9.86, 1.38], [11.57, 12.43, 10.05], [6.37, 0.29, 8.98], [6.05, 8.69, 11.67], [7.69, 3.41, 4.12], [3.53, 7.89, 11.72], [8.95, 4.15, 8.32], [9.98, 8.78, 5.14], [10.57, 9.04, 11.72], [1.1, 2.87, 8.66], [0.32, 4.9, 12.93], [5.19, 3.66, 0.1], [12.16, 7.46, 12.66], [13.6, 4.31, 2.31], [8.52, 7.28, 6.37], [10.55, 13.13, 5.75], [3.82, 4.47, 3.22], [6.17, 6.9, 5.88], [3.76, 0.18, 0.81], [1.86, 8.27, 13.59], [5.96, 0.19, 5.15], [13.69, 8.75, 14.03], [5.65, 4.68, 4.96], [7.59, 0.73, 0.42], [9.07, 5.18, 0.8]], "Sb": [[0.58, 12.26, 1.27], [9.21, 1.25, 10.59], [9.9, 3.3, 2.53], [7.58, 6.67, 2.51], [0.64, 2.1, 3.13], [5.15, 6.06, 8.28], [9.14, 9.13, 2.61], [11.19, 11.73, 1.4]], "Te": [[8.53, 8.27, 13.05], [2.03, 13.23, 13.28], [12.68, 14.21, 1.67], [2.19, 2.52, 0.72], [10.53, 8.93, 9.15], [5.16, 9.16, 4.92], [2.44, 6.63, 4.07], [5.59, 10.98, 12.96], [3.1, 11.19, 10.0], [2.13, 13.29, 4.22], [8.92, 10.9, 6.3], [3.95, 0.58, 9.94], [1.44, 9.62, 6.27], [5.47, 7.22, 0.79], [9.45, 13.61, 3.25], [2.53, 9.71, 1.45], [11.29, 3.45, 9.35], [11.29, 0.86, 12.45], [13.18, 0.19, 10.48], [6.34, 9.59, 9.2], [6.06, 12.74, 7.13], [6.13, 2.16, 2.3], [13.34, 10.72, 9.14], [2.34, 8.57, 9.5], [1.36, 5.41, 7.94], [7.76, 3.97, 13.15], [13.63, 6.29, 10.93], [12.64, 1.38, 5.4], [1.47, 2.87, 11.45], [5.34, 1.18, 13.07], [4.04, 5.25, 11.59]]}}, "density": {"method": "The volume that VASP's r²SCAN+rVV10 gave after the learned potential's quench.", "known_error": "It was about 4% under the measured density in 32 chalcogenide glasses and films.", "g_per_cm3": 5.39}, "thermal_conductivity": {"method": "Calculated by the harmonic theory of Allen and Feldman, in r²SCAN+rVV10 without spin, by our plane-wave PAW DFT code. That relaxed the cell's atoms again at its volume, to 0.003 eV/Å, and found its force constants by perturbation theory, at 300 eV and Γ. They were interpolated to 4×4×4 wavevectors. The long-ranged forces of the Born charges are left out in this cell, where the filled and empty levels at that k-point, which may be a defect's, lie within 0.5 eV, and the levels there are smeared by 0.05 eV. A mode's diffusivity sums its couplings to the others by the heat flux, and we gave that sum's delta function a Gaussian's standard deviation of 0.39 meV, which is four spacings of the lower half of the modes. The modes have Bose–Einstein statistics, and the structure is frozen at every temperature. Anharmonicity, the long free paths of sound waves, any electrons' heat and a film's interfaces are left out.", "known_error": "It usually reads low, and it failed its check on changes. For about 35 chalcogenide glasses and films at room temperature, it gave a median of about 0.75 of the measured value, and 0.6 to 1.15 for eight in ten. Most bulk selenides read about 0.7, as did Ge₂Sb₂Te₅, the best-measured film, while one laboratory's films and two Te-rich glasses mostly read high. It followed the changes among bulk Ge–Ga–Se glasses, but among like tellurides it did worse than assuming none. Other temperatures are unchecked, and many such glasses soften or crystallise below 600 K.", "at_300_k_w_per_m_k": 0.168, "along_x_y_and_z_at_300_k_w_per_m_k": [0.186, 0.172, 0.144], "by_temperature_w_per_m_k": {"100 K": 0.152, "150 K": 0.161, "200 K": 0.165, "250 K": 0.167, "300 K": 0.168, "400 K": 0.169, "500 K": 0.169, "600 K": 0.169}}, "run_times": ["r²SCAN+rVV10 relaxation, perturbation theory and Allen–Feldman sums in our DFT code (100 atoms): 1,115 s on 16 vCPUs (AMD EPYC)."]}